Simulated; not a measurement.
{"formula": "LaFeGa6", "space_group": "P4/mmm", "property": "electric field gradients and quadrupole couplings", "method": {"name": "r²SCAN", "program": "dft", "known_error": "In our tests on 74 crystals, none a known magnet or with a U, 83 quadrupole couplings lay typically 10% from the measured ones, but small ones can be far off, and in four salts with nearly degenerate d orbitals Fe's Mössbauer splittings were mostly 1.6 to 3 times too large."}, "notes": ["The gradients are for atoms at rest. Vzz is the tensor's principal value of largest size. A coupling is the size of eQVzz/h, for the isotope's tabulated quadrupole moment Q (Stone, IAEA, INDC(NDS)-0833, 2021). A site's number counts its element's sites in the structure's order.", "The gradients are those of the magnetic state, whose order, uneven filling of the orbitals or slight distortion can give a site a gradient or an asymmetry that the structure's symmetry forbids. Where it makes a site's atoms differ, the largest is given. An NQR line leaves out the hyperfine field of that order, which would split it.", "The remaining notes are on the crystal's structure and ground state.", "r²SCAN puts the magnetic metals Cr, Fe and Co too low in energy beside many of their compounds, so one that has been made can seem unstable, most of all where that element is among its competing phases.", "r²SCAN can give a metal moments that are too large, or that the real one lacks, and can choose the wrong order."], "caution": "Some of these results are doubtful; see the notes after them.", "values": {"sites": {"La": {"Vzz_1e21_V_per_m2": 4.41, "asymmetry": 0.0, "isotope": "139La", "quadrupole_coupling_size_MHz": 21.9, "highest_NQR_line_MHz": 4.7}, "Fe": {"Vzz_1e21_V_per_m2": -1.51, "asymmetry": 0.0}, "Ga1": {"Vzz_1e21_V_per_m2": -0.71, "asymmetry": 0.0, "Vzz_axis": "along c (towards a neighbouring Ga)", "isotope": "69Ga", "quadrupole_coupling_size_MHz": 2.92, "highest_NQR_line_MHz": 1.46}, "Ga2": {"Vzz_1e21_V_per_m2": 7.57, "asymmetry": 0.09, "Vzz_axis": "at right angles to c", "isotope": "69Ga", "quadrupole_coupling_size_MHz": 31.3, "highest_NQR_line_MHz": 15.7}}}, "structure": {"cell": {"a": 4.32, "c": 7.935}, "sites": [["La", "1a", 0, 0, 0], ["Fe", "1b", 0, 0, 0.5], ["Ga", "2h", 0.5, 0.5, 0.1527], ["Ga", "4i", 0, 0.5, 0.3342]], "relaxed_in": "r²SCAN", "starting_structure": "a calculated one from the Open Quantum Materials Database"}, "ground_state": {"method": "r²SCAN", "program": "dft", "energy_above_hull_meV_per_atom": 16, "magnetic_order": "antiferromagnetic"}, "notes_on_the_results": {"notes": ["At Ga1, a coarser mesh of k-points changes the gradient by 9%.", "By Löwdin's projections, Ga1's p orbital along the axis of Vzz holds 0.74 electrons, and the two across it 0.75 each on average; Ga2's p orbital along the axis of Vzz holds 0.59 electrons, and the two across it 0.78 each on average. These counts move charge from anions to cations, so they compare only between sites with like neighbours, and to about 0.03 electron. In our tests an imbalance of under 0.2 electron followed the gradient poorly.", "At La and Fe, a coarser mesh of k-points may change the gradient by up to a quarter, or by 0.04 × 10²¹ V/m² where it is small."]}, "run_times": {"this_property": ["r²SCAN single point with electric field gradients, 2 runs (16 atoms, spin-polarised): 36 s (288 k-points) and 56 s (640 k-points) on 16 vCPUs (AMD EPYC).", "r²SCAN single point (16 atoms, 288 k-points, spin-polarised): 40 s on 16 vCPUs (AMD EPYC).", "Together these used 35 vCPU-minutes."]}}